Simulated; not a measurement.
{"property": "migration barrier, by several methods", "host": "SiO2", "host_structure": "α-quartz", "defect": "interstitial Be", "charge": 2, "unpaired_electrons": 0, "definition": "The highest point of the lowest path that was found on which the guest can travel without end in at least one direction, counted from the defect's lowest form (a form is a relaxed local minimum), at a fixed charge and spin. As for diffusion in equilibrium, the path needn't pass through that form, though a guest that starts there has to get out of it first. The guest may take a host atom's site while that atom stays beside it (within 3.3 Å for the lowest form, unless the path has a lower one, and about 4.7 Å on the way, or 0.3 Å more in the larger cell). It leaves out the energy to form the defect, and any trapping at others. That path is r²SCAN's, for travel along [0 0 1]. Only this charge was tried. It needn't be the stable one at a given Fermi level.", "in_every_method": "The structures are r²SCAN's, in fixed supercells on the host's r²SCAN lattice, and the other methods' values are at those. A method shares the doubts of those that it builds on. There is no zero-point, thermal or spin–orbit term, and the two functionals have no added dispersion term. The values are for supercells with no spin polarisation, and a state with opposite moments on two parts of the defect can be lower. A charged cell has a uniform background, and no correction, which would nearly cancel in a barrier.", "check_against_measurements": "The only measured barriers of interstitials in oxides were of H, Li and He in TiO₂, SnO₂ and In₂O₃. The methods agreed far better with each other than with those. The search can miss a lower form or path, which no later method would mend, and a measured barrier can include trapping or be along a harder direction.", "methods": [{"method": "r²SCAN", "program": "dft", "how": "Plane-wave PAW DFT, on the host's r²SCAN lattice, with the supercell fixed and all atoms free. Forms were relaxed from many starts and joined by climbing-image elastic bands, in r²SCAN at 420 eV, in 72 sites with one mean-value k-point. The search then went on from its low forms and hops in 243 sites with the Γ point. In all it took 95 relaxations and 71 bands in r²SCAN. r²SCAN's barrier is from single points on the deciding structures, at 520 eV with one mean-value k-point. Those runs were made earlier, and aren't among the times below.", "known_error": "It missed 5 measured barriers in oxides by 0.42 eV on average (at worst 1.16 too low).", "barrier_eV": 0.49}, {"method": "HSE06", "program": "dft", "how": "r²SCAN's value, plus the change from r²SCAN to HSE06 in self-consistent single points, in 72 sites at 520 eV with one mean-value k-point.", "known_error": "It missed 5 measured barriers in oxides by 0.44 eV on average (at worst 1.17 too low).", "barrier_eV": 0.5}, {"method": "RPA+ on r²SCAN's orbitals", "program": "dft", "how": "r²SCAN's value, plus the change from r²SCAN to exact exchange with random-phase correlation and a local short-range correction, evaluated once on r²SCAN's orbitals. That is for the whole cell of 72 sites at 500 eV, without the cores' correlation, at the one k-point (½, ½, 0).", "known_error": "It missed 5 measured barriers in oxides by 0.47 eV on average (at worst 1.16 too low). Another k-point moved its change by up to 0.24 eV in a test with a small gap, and by 0.03 or less in four others.", "barrier_eV": 0.49, "each_run_with_its_scf": ["7.6 minutes on 32 vCPUs, with 14 GiB", "5.4 minutes on 32 vCPUs, with 14 GiB"]}, {"method": "RPA+ on HSE06's orbitals", "program": "dft", "how": "HSE06's value, plus the change from HSE06 to exact exchange with random-phase correlation and a local short-range correction, evaluated once on HSE06's orbitals. That is for the whole cell of 72 sites at 500 eV, without the cores' correlation, at the one k-point (½, ½, 0).", "known_error": "It missed 5 measured barriers in oxides by 0.47 eV on average (at worst 1.16 too low). Other k-points moved its change by up to 0.05 eV in five hops in Si and Ge.", "barrier_eV": 0.5, "each_run_with_its_scf": ["6.7 minutes on 32 vCPUs, with 17 GiB", "8.7 minutes on 32 vCPUs, with 17 GiB"]}, {"method": "CCSD(T) embedded in RPA+", "program": "dft", "how": "The value in RPA+ on HSE06's orbitals, plus the change when coupled cluster with singles, doubles and perturbative triples replaces it for 48 electrons on and around 1 Be, 6 O and 6 Si, in the same cell and at the same k-point. It keeps about 8 to 11 virtual natural orbitals for each occupied one, with an MP2 correction for more. The rest of the crystal stays in RPA+.", "known_error": "It missed 5 measured barriers in oxides by 0.46 eV on average (at worst 1.13 too low). A larger region or more virtual orbitals moved it by up to 0.03 eV in five simple closed-shell hops.", "barrier_eV": 0.5, "each_run_with_its_scf_and_rpa": ["18.2 minutes on 32 vCPUs, with 25 GiB", "19.9 minutes on 32 vCPUs, with 25 GiB"]}], "warnings_in_those_runs": {"correlation_precision": "With these settings, the correlated method runs partly below double precision."}, "structures": {"about": "r²SCAN's places in the smaller cell, in Å, of the atoms near the change, at the minimum and then at the saddle, where like atoms are paired by nearness. The saddle needn't lie beside the minimum, so the arrows needn't show a single hop, and an atom's periodic image may be nearer to the guest than the place that is shown. A star marks CCSD(T)'s region.", "unit_cell_ang": [[4.921, 0.0, 0.0], [-2.46, 4.262, 0.0], [0.0, 0.0, 5.416]], "supercell_ang": [[9.842, 0.0, 0.0], [-4.921, 8.523, 0.0], [0.0, 0.0, 10.833]], "atoms": ["Be* 0.00 0.00 0.00 → 0.19 0.43 0.53", "O* 1.16 -0.72 0.97 → 1.25 -0.68 0.92", "O* -1.44 0.56 0.67 → -1.37 0.75 0.80", "O* 0.24 1.53 -0.67 → 0.31 1.67 -0.54", "O* 0.04 -1.37 -0.97 → 0.26 -1.58 -1.20", "O* 1.36 1.33 2.47 → 1.28 1.30 2.34", "Si* -1.20 2.09 0.00 → -1.21 2.22 -0.04", "Si* 1.21 -2.10 0.00 → 1.30 -2.08 -0.08", "Si* 2.29 0.19 1.85 → 2.38 0.19 1.87", "Si* -1.31 -1.89 -1.85 → -1.20 -1.91 -1.87", "Si* -2.58 0.04 1.84 → -2.57 0.14 1.88", "O* -1.83 -0.51 -2.47 → -1.74 -0.52 -2.46", "Si* 1.26 2.25 -1.84 → 1.33 2.26 -1.80", "O 3.28 0.71 0.71 → 3.41 0.76 0.81", "O -1.04 3.16 1.14 → -1.11 3.37 1.03", "O -1.70 -0.56 3.03 → -1.71 -0.51 3.06"]}, "run_times": ["r²SCAN single point, in the DFT code, 2 runs (73 atoms): 8 s each on 16 vCPUs (AMD EPYC).", "HSE06 single point, in the DFT code, 2 runs (73 atoms): 24 s each on 16 vCPUs (AMD EPYC).", "RPA+ single point on r²SCAN's orbitals, in the DFT code, 2 runs (73 atoms): 327 to 457 s each on 32 vCPUs (AMD EPYC).", "RPA+ single point on HSE06's orbitals, in the DFT code, 2 runs (73 atoms): 401 to 521 s each on 32 vCPUs (AMD EPYC).", "CCSD(T) within RPA+ single point on HSE06's orbitals, in the DFT code, 2 runs (73 atoms): 1,092 to 1,199 s each on 32 vCPUs (AMD EPYC)."]}